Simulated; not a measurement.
{"formula": "Sr2TiO(PO4)2", "space_group": "Cc", "property": "band gap", "method": {"name": "HSE06, without phonons or spin–orbit coupling, but for the values that name the coupling", "program": "dft"}, "notes": ["Coordinates of k are in the reciprocal axes of the conventional cell."], "values": {"band_gap_eV": 4.54, "gap_type": "direct", "valence_top_at": "zone-boundary point k = (0, 1, 0)", "conduction_bottom_at": "zone-boundary point k = (0, 1, 0)", "least_direct_gap_eV": 4.54, "band_gap_with_spin_orbit_eV": 4.54}, "structure": {"cell": {"a": 7.376, "b": 15.866, "c": 6.767, "beta": 120.54}, "sites": [["Sr", "4a", -0.0018, 0.0444, -0.0021], ["Sr", "4a", 0, 0.3758, 0.5], ["Ti", "4a", 0.2342, 0.2474, 0.2357], ["P", "4a", -0.0007, 0.1626, 0.5003], ["P", "4a", -0.0006, 0.4236, 0.0001], ["O", "4a", 0.0017, 0.2075, 0.0037], ["O", "4a", 0.11, 0.1068, 0.7135], ["O", "4a", 0.1219, 0.3643, 0.214], ["O", "4a", 0.1563, 0.2224, 0.4769], ["O", "4a", 0.1628, 0.4769, 0.9858], ["O", "4a", 0.3371, 0.0233, 0.5168], ["O", "4a", 0.3433, 0.2771, 0.0221], ["O", "4a", 0.3774, 0.1349, 0.2853], ["O", "4a", 0.3889, 0.3935, 0.7876]], "relaxed_in": "r²SCAN", "starting_structure": "a calculated one from the Materials Project"}, "ground_state": {"method": "r²SCAN", "program": "dft", "energy_above_hull_meV_per_atom": 0, "band_gap_eV": 3.28, "magnetic_order": "none"}, "notes_on_the_results": {"notes": ["Spin–orbit coupling doesn't change the gap in r²SCAN on this structure, and so is taken not to change HSE06's."], "on_the_method": {"known_error": "In our tests on 35 oxides of early transition metals to which it gave over 4 eV, HSE06's gap was always wider than the measured one, mostly an edge of absorption, by 1.0 eV on average."}}, "run_times": {"this_property": ["HSE06 single point with band energies (28 atoms, 20 k-points, bands at 4 k-points): 48 s on 16 vCPUs (AMD EPYC).", "r²SCAN+SOC single point with band energies (28 atoms, 36 k-points, with a search for the band edges over many further k-points): 97 s on 16 vCPUs (AMD EPYC).", "Together these used 39 vCPU-minutes.", "Of these, the runs added for a study of the band edges with spin–orbit coupling (methods run: r²SCAN+SOC) used 26 vCPU-minutes.", "A calculation may also rest on runs that weren't added for it."]}}